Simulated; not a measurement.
{"formula": "SrBi2Ta2O9", "space_group": "Aea2", "property": "pair of antisites", "of": {"defect": "Bi and Sr on each other's sites", "charge": 0}, "method": {"name": "r²SCAN supercell, relaxed in a fixed cell", "program": "dft", "known_error": "It wasn't checked against measurement; in our tests larger cells changed it by up to 0.52 eV, and may change it by more where the two atoms aren't neighbours or leave their sites."}, "notes": ["Two nearby atoms of unlike elements, from among Bi, Sr and Ta, were exchanged in a supercell of 112 atoms that repeats every 11.2 Å, and all atoms were relaxed in the fixed cell.", "Only the neutral defect was calculated, though in a crystal with a gap a charged one may cost less.", "The values leave out spin–orbit coupling."], "caution": "Some of these results are doubtful; see the notes after them.", "values": {"energy_to_exchange_two_nearby_atoms_eV": 0.76}, "structure": {"cell": {"a": 5.554, "b": 25.159, "c": 5.585}, "sites": [["Sr", "4a", 0, 0, 0], ["Bi", "8b", 0.0064, 0.2003, 0.1081], ["Ta", "8b", 0.0004, 0.0833, 0.5016], ["O", "4a", 0, 0, 0.4866], ["O", "8b", 0.0113, 0.158, 0.477], ["O", "8b", 0.2385, 0.424, 0.7305], ["O", "8b", 0.2406, 0.0744, 0.7507], ["O", "8b", 0.2455, 0.2501, 0.8035]], "relaxed_in": "r²SCAN", "starting_structure": "a calculated one from the Alexandria database"}, "ground_state": {"method": "r²SCAN", "program": "dft", "energy_above_hull_meV_per_atom": 5, "magnetic_order": "none"}, "notes_on_the_results": {"notes": ["Another defect let the crystal relax to a form that is 5 meV per atom lower, so the crystal is unstable at 0 K.", "The cheapest pair is Bi–Sr (5.08 Å), whose exchange takes 0.76 eV.", "The mean distance to the atoms that were nearest to each site goes from 2.22 to 2.57 Å with Sr on Bi's site (3 O) and from 2.75 to 2.76 Å with Bi on Sr's site (12 O, which end at 2.21 to 3.23 Å). Those atoms are each site's nearest before the swap, and needn't be so afterwards. The distances that shorten by 0.4 Å or more, to under 3.6 Å, are 2 Bi–O from 2.75 to 2.21 Å, 1 O–Sr from 3.15 to 2.74 Å, 1 O–Sr from 3.56 to 2.97 Å, 1 O–O from 3.94 to 3.32 Å and 3 O–O from 4.05 to 3.53 Å.", "The crystal's gap in r²SCAN is 2.86 eV, and the swap leaves no level deep in it, and no free electrons or holes.", "The swap is set against the supercell relaxed without it, which lies 0.06 eV under the undistorted crystal. A learned potential (PET-OMat) finds the crystal itself ready to distort, as DFT does, so DFT started from the undistorted crystal. Other minima weren't looked for, and one may be lower. Also relaxed: Bi–Ta (3.67 Å), 1.16 eV higher; Bi–Ta (4.06 Å), 1.51 eV higher; Bi–Ta (4.12 Å), 3.38 eV higher; Sr–Ta (3.50 Å), 4.29 eV higher; Sr–Ta (3.48 Å), 4.86 eV higher.", "The remaining notes are on the crystal's structure and ground state.", "The crystal lies 5 meV per atom above another structure of this formula, a measured one (COD 1525918) in space group Cmc2_1.", "Without spin–orbit coupling, a wide gap in r²SCAN of an oxide of Bi is typically within about 10% of the measured edge of absorption."]}, "run_times": {"this_property": ["The learned potential PET-OMat, relaxations of a supercell with an antisite pair (112 atoms, 6 defect positions): 2.0 min on 16 vCPUs (Intel Xeon).", "r²SCAN relaxation in a fixed cell, 7 runs (112 atoms, 5 k-points): from 50 s (6 steps) to 4.9 min (25 steps) on 16 vCPUs (AMD EPYC), summing to 19 min.", "r²SCAN single point, 14 runs (112 atoms): from 67 s (5 k-points, spin-polarised) to 1.8 min (12 k-points) on 16 vCPUs (AMD EPYC), summing to 19 min.", "r²SCAN single point, 2 runs (28 atoms): 28 s (20 k-points) and 47 s (48 k-points) on 4 vCPUs (AMD EPYC).", "Together these used 11 vCPU-hours.", "Its runs, timed or not, include those on the perfect crystal."]}}